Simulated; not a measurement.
{"series": "A film of a wurtzite-type crystal (0001), 8 cation planes thick, at the polar bulk's lattice, between Pt(111) electrodes, with 1 N removed and 1 O added for each outermost cation at the top face", "what_changes": "the film", "about": "These values are gathered from the members' own records, and the series may have further members that aren't given here. A pair of members is compared in the methods that have both. The methods disagree on it if two put it in opposite orders, each by more than any stated margin, and it's otherwise too close to tell if one is within that margin. Signs are counted likewise. A percentage is null where the mean size is within the margin. Agreement between methods doesn't show that they're right.", "quantities": [{"quantity": "the electron barrier at the top electrode, with the polarisation pointing towards it, with HSE06's band edges, in eV", "methods_and_checks": ["Each is a shorted, periodic stack at 0 K, relaxed in r²SCAN+rVV10 in VASP from one domain, with interfaces that the learned potential PET-MAD proposed. The other methods are single points on that structure. The electrodes are strained onto the film, by amounts and in cells that can differ between members. An alloy is one ordered arrangement. A stack with an electrode of pure Fe, Co or Ni has collinear spin, and any other has no spin, even if it's magnetic. A barrier is the distance from the Fermi level to the film's band edge, extrapolated to its outermost cations along the straight line of the electrostatic potential at its middle's atoms, whose slope is the field. In a polar (001) fluorite that line is fitted with a tail from each face, which falls to 31% a plane, so its field is the one that the middle would have without the faces' distortions. The values with HSE06's edges are r²SCAN+rVV10's, moved by HSE06's shift of the edge in the film's bulk, so for one bulk their changes are r²SCAN+rVV10's own. These ideal interfaces miss our marks against measured ones, which are rough, oxidised and full of defects. Our 52 barriers with HSE06's edges are a mean of 0.6 eV (28%) off, counting three that we couldn't calculate as wholly wrong, and their changes between electrodes 0.47 eV (94%), with 71% of signs right. In GaN the Fermi level always came out too near the valence band, by up to 1.2 eV. In our own tests, HSE06 in the whole stack differed from its edges alone by a mean of 0.15 eV, and by up to 0.7 (25%). An electrode twice as thick moved two stacks' barriers by up to 0.07 eV (3%), and Quantum ESPRESSO matched VASP's PBEsol barriers to a mean of 0.01 eV (under 1%). Faces of nearly the same energy can have very different barriers, and the search can miss a lower one. Between HfO₂, Hf₀.₅Zr₀.₅O₂ and ZrO₂ on one electrode, beyond the usual shift between those films, 30% of the barriers differed by over 0.25 eV (14% of their mean), and the worst by 2.5 eV, which can reverse the change on switching. So such a difference may come from the face that was found, and not from the film or electrode."], "members": [{"member": "AlN", "note": "Its cell has 25 Å², with an electrode strained by up to 3%. It has doubts on a distorted electrode and the k-mesh.", "HSE06's edges on r²SCAN+rVV10's line-up": 0.83}, {"member": "Al₀.₆₇Sc₀.₃₃N", "note": "Its cell has 28 Å², with an electrode strained by up to 2%. It has doubts on the k-mesh, spin and carriers that may spill into the film in r²SCAN+rVV10.", "HSE06's edges on r²SCAN+rVV10's line-up": 0.22}]}, {"quantity": "the electron barrier at the top electrode, with the polarisation pointing towards it, in eV", "methods_and_checks": ["Each is a shorted, periodic stack at 0 K, relaxed in r²SCAN+rVV10 in VASP from one domain, with interfaces that the learned potential PET-MAD proposed. The other methods are single points on that structure. The electrodes are strained onto the film, by amounts and in cells that can differ between members. An alloy is one ordered arrangement. A stack with an electrode of pure Fe, Co or Ni has collinear spin, and any other has no spin, even if it's magnetic. A barrier is the distance from the Fermi level to the film's band edge, extrapolated to its outermost cations along the straight line of the electrostatic potential at its middle's atoms, whose slope is the field. In a polar (001) fluorite that line is fitted with a tail from each face, which falls to 31% a plane, so its field is the one that the middle would have without the faces' distortions. These ideal interfaces miss our marks against measured ones, which are rough, oxidised and full of defects. Our 52 barriers with HSE06's edges are a mean of 0.6 eV (28%) off, counting three that we couldn't calculate as wholly wrong, and their changes between electrodes 0.47 eV (94%), with 71% of signs right. In GaN the Fermi level always came out too near the valence band, by up to 1.2 eV. In our own tests, HSE06 in the whole stack differed from its edges alone by a mean of 0.15 eV, and by up to 0.7 (25%). An electrode twice as thick moved two stacks' barriers by up to 0.07 eV (3%), and Quantum ESPRESSO matched VASP's PBEsol barriers to a mean of 0.01 eV (under 1%). Faces of nearly the same energy can have very different barriers, and the search can miss a lower one. Between HfO₂, Hf₀.₅Zr₀.₅O₂ and ZrO₂ on one electrode, beyond the usual shift between those films, 30% of the barriers differed by over 0.25 eV (14% of their mean), and the worst by 2.5 eV, which can reverse the change on switching. So such a difference may come from the face that was found, and not from the film or electrode."], "members": [{"member": "AlN", "note": "Its cell has 25 Å², with an electrode strained by up to 3%. It has doubts on a distorted electrode and the k-mesh.", "r²SCAN+rVV10": 0.73, "PBEsol": 0.5, "LDA": 0.57, "RPBE": 0.55, "TASK": 1.2}, {"member": "Al₀.₆₇Sc₀.₃₃N", "note": "Its cell has 28 Å², with an electrode strained by up to 2%. It has doubts on the k-mesh, spin and carriers that may spill into the film in r²SCAN+rVV10.", "r²SCAN+rVV10": -0.11, "PBEsol": -0.22, "LDA": -0.26, "RPBE": -0.14, "TASK": 0.12}], "agreement": {"margin": 0.05, "all methods": {"on_each_member's_sign": {"agree": 1, "disagree": 1}, "on_each_pair's_order": {"agree": 1, "disagree": 0}}, "PBEsol against r²SCAN+rVV10": {"on_each_member's_sign": {"agree": 2, "disagree": 0}, "on_each_pair's_order": {"agree": 1, "disagree": 0}, "mean_difference": -0.17, "mean_absolute_difference_as_percent_of_the_mean_size": 40.5, "mean_absolute_difference_in_changes_between_members_as_percent_of_their_mean_size": 14.3}, "LDA against r²SCAN+rVV10": {"on_each_member's_sign": {"agree": 2, "disagree": 0}, "on_each_pair's_order": {"agree": 1, "disagree": 0}, "mean_difference": -0.155, "mean_absolute_difference_as_percent_of_the_mean_size": 36.9, "mean_absolute_difference_in_changes_between_members_as_percent_of_their_mean_size": 1.2}, "RPBE against r²SCAN+rVV10": {"on_each_member's_sign": {"agree": 2, "disagree": 0}, "on_each_pair's_order": {"agree": 1, "disagree": 0}, "mean_difference": -0.105, "mean_absolute_difference_as_percent_of_the_mean_size": 25.0, "mean_absolute_difference_in_changes_between_members_as_percent_of_their_mean_size": 17.9}, "TASK against r²SCAN+rVV10": {"on_each_member's_sign": {"agree": 1, "disagree": 1}, "on_each_pair's_order": {"agree": 1, "disagree": 0}, "mean_difference": 0.35, "mean_absolute_difference_as_percent_of_the_mean_size": 83.3, "mean_absolute_difference_in_changes_between_members_as_percent_of_their_mean_size": 28.6}}}, {"quantity": "the electron barrier at the top electrode, with the polarisation pointing away from it, with HSE06's band edges, in eV", "methods_and_checks": ["Each is a shorted, periodic stack at 0 K, relaxed in r²SCAN+rVV10 in VASP from one domain, with interfaces that the learned potential PET-MAD proposed. The other methods are single points on that structure. The electrodes are strained onto the film, by amounts and in cells that can differ between members. An alloy is one ordered arrangement. A stack with an electrode of pure Fe, Co or Ni has collinear spin, and any other has no spin, even if it's magnetic. A barrier is the distance from the Fermi level to the film's band edge, extrapolated to its outermost cations along the straight line of the electrostatic potential at its middle's atoms, whose slope is the field. In a polar (001) fluorite that line is fitted with a tail from each face, which falls to 31% a plane, so its field is the one that the middle would have without the faces' distortions. The values with HSE06's edges are r²SCAN+rVV10's, moved by HSE06's shift of the edge in the film's bulk, so for one bulk their changes are r²SCAN+rVV10's own. These ideal interfaces miss our marks against measured ones, which are rough, oxidised and full of defects. Our 52 barriers with HSE06's edges are a mean of 0.6 eV (28%) off, counting three that we couldn't calculate as wholly wrong, and their changes between electrodes 0.47 eV (94%), with 71% of signs right. In GaN the Fermi level always came out too near the valence band, by up to 1.2 eV. In our own tests, HSE06 in the whole stack differed from its edges alone by a mean of 0.15 eV, and by up to 0.7 (25%). An electrode twice as thick moved two stacks' barriers by up to 0.07 eV (3%), and Quantum ESPRESSO matched VASP's PBEsol barriers to a mean of 0.01 eV (under 1%). Faces of nearly the same energy can have very different barriers, and the search can miss a lower one. Between HfO₂, Hf₀.₅Zr₀.₅O₂ and ZrO₂ on one electrode, beyond the usual shift between those films, 30% of the barriers differed by over 0.25 eV (14% of their mean), and the worst by 2.5 eV, which can reverse the change on switching. So such a difference may come from the face that was found, and not from the film or electrode."], "members": [{"member": "AlN", "note": "Its cell has 25 Å², with an electrode strained by up to 3%. It has doubts on a distorted electrode and the k-mesh.", "HSE06's edges on r²SCAN+rVV10's line-up": 2.87}, {"member": "Al₀.₆₇Sc₀.₃₃N", "note": "Its cell has 28 Å², with an electrode strained by up to 2%. It has doubts on the k-mesh, spin and carriers that may spill into the film in r²SCAN+rVV10.", "HSE06's edges on r²SCAN+rVV10's line-up": 2.14}]}, {"quantity": "the electron barrier at the top electrode, with the polarisation pointing away from it, in eV", "methods_and_checks": ["Each is a shorted, periodic stack at 0 K, relaxed in r²SCAN+rVV10 in VASP from one domain, with interfaces that the learned potential PET-MAD proposed. The other methods are single points on that structure. The electrodes are strained onto the film, by amounts and in cells that can differ between members. An alloy is one ordered arrangement. A stack with an electrode of pure Fe, Co or Ni has collinear spin, and any other has no spin, even if it's magnetic. A barrier is the distance from the Fermi level to the film's band edge, extrapolated to its outermost cations along the straight line of the electrostatic potential at its middle's atoms, whose slope is the field. In a polar (001) fluorite that line is fitted with a tail from each face, which falls to 31% a plane, so its field is the one that the middle would have without the faces' distortions. These ideal interfaces miss our marks against measured ones, which are rough, oxidised and full of defects. Our 52 barriers with HSE06's edges are a mean of 0.6 eV (28%) off, counting three that we couldn't calculate as wholly wrong, and their changes between electrodes 0.47 eV (94%), with 71% of signs right. In GaN the Fermi level always came out too near the valence band, by up to 1.2 eV. In our own tests, HSE06 in the whole stack differed from its edges alone by a mean of 0.15 eV, and by up to 0.7 (25%). An electrode twice as thick moved two stacks' barriers by up to 0.07 eV (3%), and Quantum ESPRESSO matched VASP's PBEsol barriers to a mean of 0.01 eV (under 1%). Faces of nearly the same energy can have very different barriers, and the search can miss a lower one. Between HfO₂, Hf₀.₅Zr₀.₅O₂ and ZrO₂ on one electrode, beyond the usual shift between those films, 30% of the barriers differed by over 0.25 eV (14% of their mean), and the worst by 2.5 eV, which can reverse the change on switching. So such a difference may come from the face that was found, and not from the film or electrode."], "members": [{"member": "AlN", "note": "Its cell has 25 Å², with an electrode strained by up to 3%. It has doubts on a distorted electrode and the k-mesh.", "r²SCAN+rVV10": 2.78, "PBEsol": 2.36, "LDA": 2.45, "RPBE": 2.41, "TASK": 3.54}, {"member": "Al₀.₆₇Sc₀.₃₃N", "note": "Its cell has 28 Å², with an electrode strained by up to 2%. It has doubts on the k-mesh, spin and carriers that may spill into the film in r²SCAN+rVV10.", "r²SCAN+rVV10": 1.8, "PBEsol": 1.52, "LDA": 1.47, "RPBE": 1.62, "TASK": 2.27}], "agreement": {"margin": 0.05, "all methods": {"on_each_member's_sign": {"agree": 2, "disagree": 0}, "on_each_pair's_order": {"agree": 1, "disagree": 0}}, "PBEsol against r²SCAN+rVV10": {"on_each_member's_sign": {"agree": 2, "disagree": 0}, "on_each_pair's_order": {"agree": 1, "disagree": 0}, "mean_difference": -0.35, "mean_absolute_difference_as_percent_of_the_mean_size": 15.3, "mean_absolute_difference_in_changes_between_members_as_percent_of_their_mean_size": 14.3}, "LDA against r²SCAN+rVV10": {"on_each_member's_sign": {"agree": 2, "disagree": 0}, "on_each_pair's_order": {"agree": 1, "disagree": 0}, "mean_difference": -0.33, "mean_absolute_difference_as_percent_of_the_mean_size": 14.4, "mean_absolute_difference_in_changes_between_members_as_percent_of_their_mean_size": 0.0}, "RPBE against r²SCAN+rVV10": {"on_each_member's_sign": {"agree": 2, "disagree": 0}, "on_each_pair's_order": {"agree": 1, "disagree": 0}, "mean_difference": -0.275, "mean_absolute_difference_as_percent_of_the_mean_size": 12.0, "mean_absolute_difference_in_changes_between_members_as_percent_of_their_mean_size": 19.4}, "TASK against r²SCAN+rVV10": {"on_each_member's_sign": {"agree": 2, "disagree": 0}, "on_each_pair's_order": {"agree": 1, "disagree": 0}, "mean_difference": 0.615, "mean_absolute_difference_as_percent_of_the_mean_size": 26.9, "mean_absolute_difference_in_changes_between_members_as_percent_of_their_mean_size": 29.6}}}, {"quantity": "the upward polarisation in the film's middle, as a share of the bulk's at the same strain, after relaxing from the upward state", "methods_and_checks": ["Each is a shorted, periodic stack at 0 K, relaxed in r²SCAN+rVV10 in VASP from one domain, with interfaces that the learned potential PET-MAD proposed. The other methods are single points on that structure. The electrodes are strained onto the film, by amounts and in cells that can differ between members. An alloy is one ordered arrangement. A stack with an electrode of pure Fe, Co or Ni has collinear spin, and any other has no spin, even if it's magnetic. The barriers' changes on switching also miss our mark. Eight are a mean of 0.7 eV (130%) from measured ones, which is worse than guessing no change. SrRuO₃'s screening length on BaTiO₃ is 2.1 and 3.4 times two measured ones. An electrode twice as thick moved two stacks' changes by 0.05 eV (14 and 10%). Faces of nearly the same energy can have very different barriers, and the search can miss a lower one. Between HfO₂, Hf₀.₅Zr₀.₅O₂ and ZrO₂ on one electrode, beyond the usual shift between those films, 30% of the barriers differed by over 0.25 eV (14% of their mean), and the worst by 2.5 eV, which can reverse the change on switching. So such a difference may come from the face that was found, and not from the film or electrode."], "members": [{"member": "AlN", "note": "Its cell has 25 Å², with an electrode strained by up to 3%. It has doubts on a distorted electrode and the k-mesh.", "r²SCAN+rVV10": 0.94}, {"member": "Al₀.₆₇Sc₀.₃₃N", "note": "Its cell has 28 Å², with an electrode strained by up to 2%. It has doubts on the k-mesh, spin and carriers that may spill into the film in r²SCAN+rVV10.", "r²SCAN+rVV10": 0.88}]}, {"quantity": "the downward polarisation in the film's middle, as a share of the bulk's at the same strain, after relaxing from the downward state", "methods_and_checks": ["Each is a shorted, periodic stack at 0 K, relaxed in r²SCAN+rVV10 in VASP from one domain, with interfaces that the learned potential PET-MAD proposed. The other methods are single points on that structure. The electrodes are strained onto the film, by amounts and in cells that can differ between members. An alloy is one ordered arrangement. A stack with an electrode of pure Fe, Co or Ni has collinear spin, and any other has no spin, even if it's magnetic. The barriers' changes on switching also miss our mark. Eight are a mean of 0.7 eV (130%) from measured ones, which is worse than guessing no change. SrRuO₃'s screening length on BaTiO₃ is 2.1 and 3.4 times two measured ones. An electrode twice as thick moved two stacks' changes by 0.05 eV (14 and 10%). Faces of nearly the same energy can have very different barriers, and the search can miss a lower one. Between HfO₂, Hf₀.₅Zr₀.₅O₂ and ZrO₂ on one electrode, beyond the usual shift between those films, 30% of the barriers differed by over 0.25 eV (14% of their mean), and the worst by 2.5 eV, which can reverse the change on switching. So such a difference may come from the face that was found, and not from the film or electrode."], "members": [{"member": "AlN", "note": "Its cell has 25 Å², with an electrode strained by up to 3%. It has doubts on a distorted electrode and the k-mesh.", "r²SCAN+rVV10": 1.01}, {"member": "Al₀.₆₇Sc₀.₃₃N", "note": "Its cell has 28 Å², with an electrode strained by up to 2%. It has doubts on the k-mesh, spin and carriers that may spill into the film in r²SCAN+rVV10.", "r²SCAN+rVV10": 1.03}]}, {"quantity": "the top electrode's electron barrier with the polarisation pointing away from it, less that with it pointing towards it, in eV", "methods_and_checks": ["Each is a shorted, periodic stack at 0 K, relaxed in r²SCAN+rVV10 in VASP from one domain, with interfaces that the learned potential PET-MAD proposed. The other methods are single points on that structure. The electrodes are strained onto the film, by amounts and in cells that can differ between members. An alloy is one ordered arrangement. A stack with an electrode of pure Fe, Co or Ni has collinear spin, and any other has no spin, even if it's magnetic. A barrier is the distance from the Fermi level to the film's band edge, extrapolated to its outermost cations along the straight line of the electrostatic potential at its middle's atoms, whose slope is the field. In a polar (001) fluorite that line is fitted with a tail from each face, which falls to 31% a plane, so its field is the one that the middle would have without the faces' distortions. A cubic electrode on a perovskite starts from one registry in both polarities, and otherwise each polarity has its own lowest interfaces. A change in their bonding can outweigh the imperfect screening, and reverse the sign. The barriers' changes on switching also miss our mark. Eight are a mean of 0.7 eV (130%) from measured ones, which is worse than guessing no change. SrRuO₃'s screening length on BaTiO₃ is 2.1 and 3.4 times two measured ones. An electrode twice as thick moved two stacks' changes by 0.05 eV (14 and 10%). Faces of nearly the same energy can have very different barriers, and the search can miss a lower one. Between HfO₂, Hf₀.₅Zr₀.₅O₂ and ZrO₂ on one electrode, beyond the usual shift between those films, 30% of the barriers differed by over 0.25 eV (14% of their mean), and the worst by 2.5 eV, which can reverse the change on switching. So such a difference may come from the face that was found, and not from the film or electrode."], "members": [{"member": "AlN", "note": "Its cell has 25 Å², with an electrode strained by up to 3%. It has doubts on a distorted electrode and the k-mesh.", "r²SCAN+rVV10": 2.05, "PBEsol": 1.86, "LDA": 1.87, "RPBE": 1.85, "TASK": 2.34}, {"member": "Al₀.₆₇Sc₀.₃₃N", "note": "Its cell has 28 Å², with an electrode strained by up to 2%. It has doubts on the k-mesh, spin and carriers that may spill into the film in r²SCAN+rVV10.", "r²SCAN+rVV10": 1.92, "PBEsol": 1.74, "LDA": 1.74, "RPBE": 1.76, "TASK": 2.15}], "agreement": {"margin": 0.05, "all methods": {"on_each_member's_sign": {"agree": 2, "disagree": 0}, "on_each_pair's_order": {"agree": 1, "disagree": 0}}, "PBEsol against r²SCAN+rVV10": {"on_each_member's_sign": {"agree": 2, "disagree": 0}, "on_each_pair's_order": {"agree": 1, "disagree": 0}, "mean_difference": -0.185, "mean_absolute_difference_as_percent_of_the_mean_size": 9.3, "mean_absolute_difference_in_changes_between_members_as_percent_of_their_mean_size": 7.7}, "LDA against r²SCAN+rVV10": {"on_each_member's_sign": {"agree": 2, "disagree": 0}, "on_each_pair's_order": {"agree": 1, "disagree": 0}, "mean_difference": -0.18, "mean_absolute_difference_as_percent_of_the_mean_size": 9.1, "mean_absolute_difference_in_changes_between_members_as_percent_of_their_mean_size": 0.0}, "RPBE against r²SCAN+rVV10": {"on_each_member's_sign": {"agree": 2, "disagree": 0}, "on_each_pair's_order": {"agree": 1, "disagree": 0}, "mean_difference": -0.18, "mean_absolute_difference_as_percent_of_the_mean_size": 9.1, "mean_absolute_difference_in_changes_between_members_as_percent_of_their_mean_size": 30.8}, "TASK against r²SCAN+rVV10": {"on_each_member's_sign": {"agree": 2, "disagree": 0}, "on_each_pair's_order": {"agree": 1, "disagree": 0}, "mean_difference": 0.26, "mean_absolute_difference_as_percent_of_the_mean_size": 13.1, "mean_absolute_difference_in_changes_between_members_as_percent_of_their_mean_size": 46.2}}}, {"quantity": "the top electrode's effective screening length, in Å", "methods_and_checks": ["Each is a shorted, periodic stack at 0 K, relaxed in r²SCAN+rVV10 in VASP from one domain, with interfaces that the learned potential PET-MAD proposed. The other methods are single points on that structure. The electrodes are strained onto the film, by amounts and in cells that can differ between members. An alloy is one ordered arrangement. A stack with an electrode of pure Fe, Co or Ni has collinear spin, and any other has no spin, even if it's magnetic. A barrier is the distance from the Fermi level to the film's band edge, extrapolated to its outermost cations along the straight line of the electrostatic potential at its middle's atoms, whose slope is the field. In a polar (001) fluorite that line is fitted with a tail from each face, which falls to 31% a plane, so its field is the one that the middle would have without the faces' distortions. The effective screening length is ε₀ times the barrier's change on switching, over the displacement field's. A cubic electrode on a perovskite starts from one registry in both polarities, and otherwise each polarity has its own lowest interfaces. A change in their bonding can outweigh the imperfect screening, and reverse the sign. The barriers' changes on switching also miss our mark. Eight are a mean of 0.7 eV (130%) from measured ones, which is worse than guessing no change. SrRuO₃'s screening length on BaTiO₃ is 2.1 and 3.4 times two measured ones. An electrode twice as thick moved two stacks' changes by 0.05 eV (14 and 10%). Faces of nearly the same energy can have very different barriers, and the search can miss a lower one. Between HfO₂, Hf₀.₅Zr₀.₅O₂ and ZrO₂ on one electrode, beyond the usual shift between those films, 30% of the barriers differed by over 0.25 eV (14% of their mean), and the worst by 2.5 eV, which can reverse the change on switching. So such a difference may come from the face that was found, and not from the film or electrode."], "members": [{"member": "AlN", "note": "Its cell has 25 Å², with an electrode strained by up to 3%. It has doubts on a distorted electrode and the k-mesh.", "r²SCAN+rVV10": 0.07}, {"member": "Al₀.₆₇Sc₀.₃₃N", "note": "Its cell has 28 Å², with an electrode strained by up to 2%. It has doubts on the k-mesh, spin and carriers that may spill into the film in r²SCAN+rVV10.", "r²SCAN+rVV10": 0.085}]}, {"quantity": "the built-in voltage, as the top's electron barrier less the bottom's at no displacement field, in V", "methods_and_checks": ["Each is a shorted, periodic stack at 0 K, relaxed in r²SCAN+rVV10 in VASP from one domain, with interfaces that the learned potential PET-MAD proposed. The other methods are single points on that structure. The electrodes are strained onto the film, by amounts and in cells that can differ between members. An alloy is one ordered arrangement. A stack with an electrode of pure Fe, Co or Ni has collinear spin, and any other has no spin, even if it's magnetic. A barrier is the distance from the Fermi level to the film's band edge, extrapolated to its outermost cations along the straight line of the electrostatic potential at its middle's atoms, whose slope is the field. In a polar (001) fluorite that line is fitted with a tail from each face, which falls to 31% a plane, so its field is the one that the middle would have without the faces' distortions. The four built-in voltages that we checked against measurements were a mean of 1.3 V (about 190%) off, and two had the wrong sign. Faces of nearly the same energy can have very different barriers, and the search can miss a lower one. Between HfO₂, Hf₀.₅Zr₀.₅O₂ and ZrO₂ on one electrode, beyond the usual shift between those films, 30% of the barriers differed by over 0.25 eV (14% of their mean), and the worst by 2.5 eV, which can reverse the change on switching. So such a difference may come from the face that was found, and not from the film or electrode."], "members": [{"member": "AlN", "note": "Its cell has 25 Å², with an electrode strained by up to 3%. It has doubts on a distorted electrode and the k-mesh.", "r²SCAN+rVV10": -1.74, "PBEsol": -1.56, "LDA": -1.58, "RPBE": -1.57, "TASK": -2.03}, {"member": "Al₀.₆₇Sc₀.₃₃N", "note": "Its cell has 28 Å², with an electrode strained by up to 2%. It has doubts on the k-mesh, spin and carriers that may spill into the film in r²SCAN+rVV10.", "r²SCAN+rVV10": -1.11, "PBEsol": -0.98, "LDA": -0.99, "RPBE": -0.99, "TASK": -1.25}], "agreement": {"margin": 0.05, "all methods": {"on_each_member's_sign": {"agree": 2, "disagree": 0}, "on_each_pair's_order": {"agree": 1, "disagree": 0}}, "PBEsol against r²SCAN+rVV10": {"on_each_member's_sign": {"agree": 2, "disagree": 0}, "on_each_pair's_order": {"agree": 1, "disagree": 0}, "mean_difference": 0.155, "mean_absolute_difference_as_percent_of_the_mean_size": 10.9, "mean_absolute_difference_in_changes_between_members_as_percent_of_their_mean_size": 7.9}, "LDA against r²SCAN+rVV10": {"on_each_member's_sign": {"agree": 2, "disagree": 0}, "on_each_pair's_order": {"agree": 1, "disagree": 0}, "mean_difference": 0.14, "mean_absolute_difference_as_percent_of_the_mean_size": 9.8, "mean_absolute_difference_in_changes_between_members_as_percent_of_their_mean_size": 6.3}, "RPBE against r²SCAN+rVV10": {"on_each_member's_sign": {"agree": 2, "disagree": 0}, "on_each_pair's_order": {"agree": 1, "disagree": 0}, "mean_difference": 0.145, "mean_absolute_difference_as_percent_of_the_mean_size": 10.2, "mean_absolute_difference_in_changes_between_members_as_percent_of_their_mean_size": 7.9}, "TASK against r²SCAN+rVV10": {"on_each_member's_sign": {"agree": 2, "disagree": 0}, "on_each_pair's_order": {"agree": 1, "disagree": 0}, "mean_difference": -0.215, "mean_absolute_difference_as_percent_of_the_mean_size": 15.1, "mean_absolute_difference_in_changes_between_members_as_percent_of_their_mean_size": 23.8}}}, {"quantity": "the energy polarised upwards less downwards, in J/m²", "methods_and_checks": ["Each is a shorted, periodic stack at 0 K, relaxed in r²SCAN+rVV10 in VASP from one domain, with interfaces that the learned potential PET-MAD proposed. The other methods are single points on that structure. The electrodes are strained onto the film, by amounts and in cells that can differ between members. An alloy is one ordered arrangement. A stack with an electrode of pure Fe, Co or Ni has collinear spin, and any other has no spin, even if it's magnetic. These energies have no measured values to be checked against. Faces of nearly the same energy can have very different barriers, and the search can miss a lower one. Between HfO₂, Hf₀.₅Zr₀.₅O₂ and ZrO₂ on one electrode, beyond the usual shift between those films, 30% of the barriers differed by over 0.25 eV (14% of their mean), and the worst by 2.5 eV, which can reverse the change on switching. So such a difference may come from the face that was found, and not from the film or electrode."], "members": [{"member": "AlN", "note": "Its cell has 25 Å², with an electrode strained by up to 3%. It has doubts on a distorted electrode and the k-mesh.", "r²SCAN+rVV10": 1.36, "PBEsol": 1.04, "LDA": 0.94, "RPBE": 1.57}, {"member": "Al₀.₆₇Sc₀.₃₃N", "note": "Its cell has 28 Å², with an electrode strained by up to 2%. It has doubts on the k-mesh, spin and carriers that may spill into the film in r²SCAN+rVV10.", "r²SCAN+rVV10": 0.13, "PBEsol": 0.01, "LDA": -0.16, "RPBE": 0.53}], "agreement": {"margin": 0.03, "all methods": {"on_each_member's_sign": {"agree": 1, "disagree": 1}, "on_each_pair's_order": {"agree": 1, "disagree": 0}}, "PBEsol against r²SCAN+rVV10": {"on_each_member's_sign": {"agree": 1, "disagree": 0, "too_close_to_tell": 1}, "on_each_pair's_order": {"agree": 1, "disagree": 0}, "mean_difference": -0.22, "mean_absolute_difference_as_percent_of_the_mean_size": 29.5, "mean_absolute_difference_in_changes_between_members_as_percent_of_their_mean_size": 16.3}, "LDA against r²SCAN+rVV10": {"on_each_member's_sign": {"agree": 1, "disagree": 1}, "on_each_pair's_order": {"agree": 1, "disagree": 0}, "mean_difference": -0.355, "mean_absolute_difference_as_percent_of_the_mean_size": 47.7, "mean_absolute_difference_in_changes_between_members_as_percent_of_their_mean_size": 10.6}, "RPBE against r²SCAN+rVV10": {"on_each_member's_sign": {"agree": 2, "disagree": 0}, "on_each_pair's_order": {"agree": 1, "disagree": 0}, "mean_difference": 0.305, "mean_absolute_difference_as_percent_of_the_mean_size": 40.9, "mean_absolute_difference_in_changes_between_members_as_percent_of_their_mean_size": 15.4}}}, {"quantity": "the energy of the change, with the film polarised upwards, in eV for each atom or OH added, removed or replaced, against the gases' molecules", "methods_and_checks": ["Each is a shorted, periodic stack at 0 K, relaxed in r²SCAN+rVV10 in VASP from one domain, with interfaces that the learned potential PET-MAD proposed. The other methods are single points on that structure. The electrodes are strained onto the film, by amounts and in cells that can differ between members. An alloy is one ordered arrangement. A stack with an electrode of pure Fe, Co or Ni has collinear spin, and any other has no spin, even if it's magnetic. These energies have no measured values to be checked against. Faces of nearly the same energy can have very different barriers, and the search can miss a lower one. Between HfO₂, Hf₀.₅Zr₀.₅O₂ and ZrO₂ on one electrode, beyond the usual shift between those films, 30% of the barriers differed by over 0.25 eV (14% of their mean), and the worst by 2.5 eV, which can reverse the change on switching. So such a difference may come from the face that was found, and not from the film or electrode."], "members": [{"member": "AlN", "note": "Its cell has 25 Å², with an electrode strained by up to 3%. It has doubts on a distorted electrode and the k-mesh.", "r²SCAN+rVV10": -2.47, "PBEsol": -2.44, "LDA": -2.54, "RPBE": -2.39}, {"member": "Al₀.₆₇Sc₀.₃₃N", "note": "Its cell has 28 Å², with an electrode strained by up to 2%. It has doubts on the k-mesh, spin and carriers that may spill into the film in r²SCAN+rVV10.", "r²SCAN+rVV10": -3.1, "PBEsol": -2.99, "LDA": -3.12, "RPBE": -2.91}], "agreement": {"margin": 0.05, "all methods": {"on_each_member's_sign": {"agree": 2, "disagree": 0}, "on_each_pair's_order": {"agree": 1, "disagree": 0}}, "PBEsol against r²SCAN+rVV10": {"on_each_member's_sign": {"agree": 2, "disagree": 0}, "on_each_pair's_order": {"agree": 1, "disagree": 0}, "mean_difference": 0.07, "mean_absolute_difference_as_percent_of_the_mean_size": 2.5, "mean_absolute_difference_in_changes_between_members_as_percent_of_their_mean_size": 12.7}, "LDA against r²SCAN+rVV10": {"on_each_member's_sign": {"agree": 2, "disagree": 0}, "on_each_pair's_order": {"agree": 1, "disagree": 0}, "mean_difference": -0.045, "mean_absolute_difference_as_percent_of_the_mean_size": 1.6, "mean_absolute_difference_in_changes_between_members_as_percent_of_their_mean_size": 7.9}, "RPBE against r²SCAN+rVV10": {"on_each_member's_sign": {"agree": 2, "disagree": 0}, "on_each_pair's_order": {"agree": 1, "disagree": 0}, "mean_difference": 0.135, "mean_absolute_difference_as_percent_of_the_mean_size": 4.8, "mean_absolute_difference_in_changes_between_members_as_percent_of_their_mean_size": 17.5}}}, {"quantity": "the energy of the change, with the film polarised downwards, in eV for each atom or OH added, removed or replaced, against the gases' molecules", "methods_and_checks": ["Each is a shorted, periodic stack at 0 K, relaxed in r²SCAN+rVV10 in VASP from one domain, with interfaces that the learned potential PET-MAD proposed. The other methods are single points on that structure. The electrodes are strained onto the film, by amounts and in cells that can differ between members. An alloy is one ordered arrangement. A stack with an electrode of pure Fe, Co or Ni has collinear spin, and any other has no spin, even if it's magnetic. These energies have no measured values to be checked against. Faces of nearly the same energy can have very different barriers, and the search can miss a lower one. Between HfO₂, Hf₀.₅Zr₀.₅O₂ and ZrO₂ on one electrode, beyond the usual shift between those films, 30% of the barriers differed by over 0.25 eV (14% of their mean), and the worst by 2.5 eV, which can reverse the change on switching. So such a difference may come from the face that was found, and not from the film or electrode."], "members": [{"member": "AlN", "note": "Its cell has 25 Å², with an electrode strained by up to 3%. It has doubts on a distorted electrode and the k-mesh.", "r²SCAN+rVV10": -3.18, "PBEsol": -2.98, "LDA": -3.03, "RPBE": -3.21}, {"member": "Al₀.₆₇Sc₀.₃₃N", "note": "Its cell has 28 Å², with an electrode strained by up to 2%. It has doubts on the k-mesh, spin and carriers that may spill into the film in r²SCAN+rVV10.", "r²SCAN+rVV10": -3.18, "PBEsol": -2.99, "LDA": -3.03, "RPBE": -3.22}], "agreement": {"margin": 0.05, "all methods": {"on_each_member's_sign": {"agree": 2, "disagree": 0}, "on_each_pair's_order": {"agree": 0, "disagree": 0, "too_close_to_tell": 1}}, "PBEsol against r²SCAN+rVV10": {"on_each_member's_sign": {"agree": 2, "disagree": 0}, "on_each_pair's_order": {"agree": 0, "disagree": 0, "too_close_to_tell": 1}, "mean_difference": 0.195, "mean_absolute_difference_as_percent_of_the_mean_size": 6.1, "mean_absolute_difference_in_changes_between_members_as_percent_of_their_mean_size": null}, "LDA against r²SCAN+rVV10": {"on_each_member's_sign": {"agree": 2, "disagree": 0}, "on_each_pair's_order": {"agree": 0, "disagree": 0, "too_close_to_tell": 1}, "mean_difference": 0.15, "mean_absolute_difference_as_percent_of_the_mean_size": 4.7, "mean_absolute_difference_in_changes_between_members_as_percent_of_their_mean_size": null}, "RPBE against r²SCAN+rVV10": {"on_each_member's_sign": {"agree": 2, "disagree": 0}, "on_each_pair's_order": {"agree": 0, "disagree": 0, "too_close_to_tell": 1}, "mean_difference": -0.035, "mean_absolute_difference_as_percent_of_the_mean_size": 1.1, "mean_absolute_difference_in_changes_between_members_as_percent_of_their_mean_size": null}}}]}